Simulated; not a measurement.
{"series": "Ti on Si's site in different crystals, at a charge of 0, as a scatterer of heat", "what_changes": "the host, in order of its own conductivity", "about": "These values are gathered from the members' own records, and the series may have further members that aren't given here. A pair of members is compared in the methods that have both. The methods disagree on it if two put it in opposite orders, each by more than any stated margin, and it's otherwise too close to tell if one is within that margin. Signs are counted likewise. A percentage is null where the mean size is within the margin. Agreement between methods doesn't show that they're right.", "quantities": [{"quantity": "the thermal resistivity that 1e20 defects per cm³ add at 300 K, in m K/kW", "methods_and_checks": ["Each value is from VASP's force constants in that method, our T-matrix for one defect, and phono3py's Boltzmann equation, with our own sum over the three lowest branches. HSE06 and PBEsol take part of their force constants from r²SCAN, so the three aren't independent. Scattering by free carriers is left out, and for dopants that give them the measured added resistivity is typically four times r²SCAN's. For other impurities r²SCAN's is typically off by a factor of 1.6, either way. Both missed our pass mark of 1.5. Defects nearly always lower the conductivity, so the tally of signs says little here."], "members": [{"member": "Si", "r²SCAN": 7.85, "HSE06": 7.7, "PBEsol": 10.7}, {"member": "β-Si3N4", "note": "Our conductivity of pure β-Si3N4 is 1.5 to 2 times the measured one.", "r²SCAN": 4.27, "HSE06": 4.17, "PBEsol": 4.96}, {"member": "4H-SiC", "note": "It's at 2a (0, 0, 0).", "r²SCAN": 2.01, "HSE06": 1.99, "PBEsol": 2.22}, {"member": "3C-SiC", "r²SCAN": 1.8, "HSE06": 1.78, "PBEsol": 1.98}], "agreement": {"all methods": {"on_each_member's_sign": {"agree": 4, "disagree": 0}, "on_each_pair's_order": {"agree": 6, "disagree": 0}}, "HSE06 against r²SCAN": {"on_each_member's_sign": {"agree": 4, "disagree": 0}, "on_each_pair's_order": {"agree": 6, "disagree": 0}, "mean_difference": -0.0725, "mean_absolute_difference_as_percent_of_the_mean_size": 1.8, "mean_absolute_difference_in_changes_between_members_as_percent_of_their_mean_size": 2.3}, "PBEsol against r²SCAN": {"on_each_member's_sign": {"agree": 4, "disagree": 0}, "on_each_pair's_order": {"agree": 6, "disagree": 0}, "mean_difference": 0.983, "mean_absolute_difference_as_percent_of_the_mean_size": 24.7, "mean_absolute_difference_in_changes_between_members_as_percent_of_their_mean_size": 41.6}}}, {"quantity": "the fall in the conductivity, as a mean over directions, at 300 K with 1e20 defects per cm³, in per cent", "methods_and_checks": ["Each value is from VASP's force constants in that method, our T-matrix for one defect, and phono3py's Boltzmann equation, with our own sum over the three lowest branches. HSE06 and PBEsol take part of their force constants from r²SCAN, so the three aren't independent. Scattering by free carriers is left out, and for dopants that give them the measured added resistivity is typically four times r²SCAN's. For other impurities r²SCAN's is typically off by a factor of 1.6, either way. Both missed our pass mark of 1.5. Defects nearly always lower the conductivity, so the tally of signs says little here."], "members": [{"member": "Si", "r²SCAN": 55.5, "HSE06": 56.3, "PBEsol": 57.7}, {"member": "β-Si3N4", "note": "Our conductivity of pure β-Si3N4 is 1.5 to 2 times the measured one.", "r²SCAN": 47.0, "HSE06": 46.3, "PBEsol": 45.0}, {"member": "4H-SiC", "note": "It's at 2a (0, 0, 0).", "r²SCAN": 45.3, "HSE06": 47.4, "PBEsol": 47.9}, {"member": "3C-SiC", "r²SCAN": 46.2, "HSE06": 47.9, "PBEsol": 47.8}], "agreement": {"margin": 1.0, "all methods": {"on_each_member's_sign": {"agree": 4, "disagree": 0}, "on_each_pair's_order": {"agree": 3, "disagree": 1, "too_close_to_tell": 2}}, "HSE06 against r²SCAN": {"on_each_member's_sign": {"agree": 4, "disagree": 0}, "on_each_pair's_order": {"agree": 3, "disagree": 1, "too_close_to_tell": 2}, "mean_difference": 0.975, "mean_absolute_difference_as_percent_of_the_mean_size": 2.7, "mean_absolute_difference_in_changes_between_members_as_percent_of_their_mean_size": 29.6}, "PBEsol against r²SCAN": {"on_each_member's_sign": {"agree": 4, "disagree": 0}, "on_each_pair's_order": {"agree": 3, "disagree": 1, "too_close_to_tell": 2}, "mean_difference": 1.1, "mean_absolute_difference_as_percent_of_the_mean_size": 4.3, "mean_absolute_difference_in_changes_between_members_as_percent_of_their_mean_size": 45.9}}}, {"quantity": "the guest's mean stiffness against being moved alone, as a change in per cent from that of the atom that it replaces", "methods_and_checks": ["Each value is from VASP's force constants in that method, our T-matrix for one defect, and phono3py's Boltzmann equation, with our own sum over the three lowest branches. HSE06 and PBEsol take part of their force constants from r²SCAN, so the three aren't independent. Scattering by free carriers is left out, and for dopants that give them the measured added resistivity is typically four times r²SCAN's. For other impurities r²SCAN's is typically off by a factor of 1.6, either way. Both missed our pass mark of 1.5."], "members": [{"member": "Si", "r²SCAN": -21.0, "HSE06": -22.0, "PBEsol": -23.0}, {"member": "β-Si3N4", "note": "Our conductivity of pure β-Si3N4 is 1.5 to 2 times the measured one.", "r²SCAN": -9.0, "HSE06": -9.0, "PBEsol": -9.0}, {"member": "4H-SiC", "note": "It's at 2a (0, 0, 0).", "r²SCAN": -8.0, "HSE06": -9.0, "PBEsol": -9.0}, {"member": "3C-SiC", "r²SCAN": -6.0, "HSE06": -6.0, "PBEsol": -6.0}], "agreement": {"margin": 2.0, "all methods": {"on_each_member's_sign": {"agree": 4, "disagree": 0}, "on_each_pair's_order": {"agree": 4, "disagree": 0, "too_close_to_tell": 2}}, "HSE06 against r²SCAN": {"on_each_member's_sign": {"agree": 4, "disagree": 0}, "on_each_pair's_order": {"agree": 4, "disagree": 0, "too_close_to_tell": 2}, "mean_difference": -0.5, "mean_absolute_difference_as_percent_of_the_mean_size": 4.5, "mean_absolute_difference_in_changes_between_members_as_percent_of_their_mean_size": 8.7}, "PBEsol against r²SCAN": {"on_each_member's_sign": {"agree": 4, "disagree": 0}, "on_each_pair's_order": {"agree": 4, "disagree": 0, "too_close_to_tell": 2}, "mean_difference": -0.75, "mean_absolute_difference_as_percent_of_the_mean_size": 6.8, "mean_absolute_difference_in_changes_between_members_as_percent_of_their_mean_size": 15.2}}}]}